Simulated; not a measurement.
{"material": "amorphous SiO₂/largely crystalline HfO₂ with an oxide layer of 50% Ba and 50% Yb", "family": "dipole layers between amorphous silica and largely crystalline hafnia", "design": {"dopant": "Ba", "codopant": "Yb", "share": 50}, "added_cations_1e14_per_cm2": {"Ba": 3.63, "Yb": 3.63}, "method": "Learned potentials made this structure. NEP89 quenched the two films, and PET-MAD relaxed them, and then, with every mass set to 25 u, melted the middle of the stack at 5000 K, held it at 3200 K for 4.5 ps, cooled it to 1400 K in 9 ps and then to 100 K, and relaxed it. r²SCAN in VASP at 420 eV (PAW, Γ point, dipole correction) then relaxed it for up to 12 steps, towards 0.12 eV/Å. Atoms tagged 0 stayed where the potentials put them, and those tagged 2 moved as one body. A threshold shift is the vacuum step of a blank, which is the same stack with a layer of HfO₂, less this stack's. The learned potential is poor for open 4f shells, so it melted Lu in place of Yb, and only the DFT relaxation tells the two apart. There Yb is trivalent, with its 4f electrons held in the core, so their levels are left out of the gap. Our DFT code has no PAW file of Eu, Gd or Yb with 4f in the core, so VASP calculated these cells. The undoped ones are our DFT code's.", "check_against_measurements": "This method missed its check: for six elements, differences between mean shifts were 0.32 V off, where 0.25 was allowed and predicting no change gives 0.44. That supports a large change's direction, and not its size. The other quantities are unchecked. No measured shift was compared for Ba. No measured shift was compared for Yb.", "limits": "There is no silicon channel, gate metal or fixed charge, and the layer was put at the interface by hand. The potentials have no explicit long-range electrostatics. PET-MAD's energies favour large dipoles more than r²SCAN's do, so it probably exaggerates differences between layers. The slab's free faces can set its gap. The melt's height is fixed by an assumed volume for each oxide, which the added thickness mostly repeats.", "note": "This is one small glass. Its step scatters from glass to glass by 0.6 to 1.2 V, depending on the layer, so only the mean of many is a prediction. A state's shares are of its weight inside VASP's PAW spheres, and another division would give other shares.", "zero_of_the_shifts": "The blank only adds HfO₂ to HfO₂, which should shift nothing, yet its vacuum step lies 0.26 ± 0.05 V from that of the stack with no layer, for an unknown cause. So the zero of these shifts is unsure by about that much, and those from the blank were mostly more negative than the measured ones.", "threshold_shift_of_all_cells_V": {"mean": -0.922, "standard_error": 0.08, "cells": 127, "mean_from_the_stack_with_no_layer": -0.654}, "r2SCAN": {"vacuum_step_hafnia_less_silica_eV": 0.29, "slab_gap_eV": 3.726, "highest_filled_state_shares": {"Si": 0.0, "O": 0.95, "Hf": 0.05, "Yb": 0.0, "Ba": 0.0}, "lowest_empty_state_shares": {"Si": 0.42, "O": 0.52, "Hf": 0.01, "Yb": 0.03, "Ba": 0.02}, "threshold_shift_V": -0.911, "largest_force_left_eV_per_angstrom": 0.076, "dopants": {"Ba": {"effective_coordination_number": 4.75, "oxygen_bond_angstrom": 2.648, "share_of_its_oxygens_on_Si": 0.82, "share_of_its_oxygens_on_Hf": 0.18}, "Yb": {"effective_coordination_number": 5.18, "oxygen_bond_angstrom": 2.183, "share_of_its_oxygens_on_Si": 0.4, "share_of_its_oxygens_on_Hf": 0.65}}, "Si_O_Si_bridges": 40, "oxygens_on_one_Si": 16, "O_O_bonds": 0}, "structure_from_the_learned_potentials": {"cell_angstrom": [10.5, 10.5, 30.0], "elements": "Si O O Si Si O O O O Si O O O Si O Si O Si O O O O Si O Si Si Si Si O O Si O O O Si Si Si Si O O O O Si O O O Si O O O O O O O O Si O O O O O O O O O Si O Si O Si O Si O O O Hf O O Hf O Hf Hf Hf O O Hf Hf O Hf O O O Hf O Hf O O O O O Hf Hf O O Hf O Hf O O O O O O Hf Hf O O Hf O O O O O Hf O Hf O O O Hf O Hf O O O Hf Hf O O Hf O O O O Yb O O O Yb Yb Ba O O Ba O O Ba O Ba Yb O O", "tags": "011110101110101011011100011100110011010010000101001111111101111000100001212211212121211222211211112122212211112111122122121122222212211212112121111111111111111111", "positions_angstrom": [[6.169, 8.598, 8.762], [0.343, 8.633, 12.964], [9.368, 2.93, 10.269], [3.394, 6.885, 9.966], [5.256, 2.06, 14.485], [3.147, 6.063, 7.002], [0.446, 5.977, 12.002], [7.966, 6.501, 6.259], [4.776, 7.992, 9.678], [7.65, 6.036, 13.945], [0.531, 3.549, 13.345], [3.481, 0.656, 8.422], [7.839, 5.224, 15.335], [1.668, 5.991, 7.692], [3.955, 5.357, 9.88], [1.436, 3.488, 6.393], [4.348, 6.384, 18.494], [3.998, 7.707, 17.574], [7.749, 8.847, 8.953], [1.785, 5.708, 14.201], [4.862, 0.876, 10.471], [9.464, 7.886, 10.975], [9.06, 3.06, 6.739], [9.16, 4.525, 7.383], [2.323, 1.757, 8.61], [8.665, 1.793, 11.298], [3.552, 4.012, 10.721], [10.092, 7.303, 12.362], [2.502, 4.258, 5.38], [5.231, 5.897, 5.602], [8.437, 7.548, 9.759], [6.153, 9.599, 11.922], [0.892, 1.212, 9.131], [1.892, 6.64, 9.172], [5.596, 4.478, 12.671], [10.409, 2.134, 13.751], [6.396, 6.218, 6.746], [1.126, 9.762, 13.921], [6.425, 4.864, 7.683], [9.197, 1.808, 7.772], [6.627, 7.311, 13.897], [5.918, 7.503, 7.602], [6.14, 3.351, 7.106], [2.119, 2.193, 7.057], [5.834, 2.175, 8.176], [2.953, 2.845, 9.684], [3.899, 4.96, 6.03], [2.661, 9.533, 13.611], [10.445, 3.09, 5.799], [4.702, 3.563, 6.357], [0.544, 9.615, 15.41], [5.16, 1.143, 13.139], [0.81, 0.803, 13.36], [9.083, 1.928, 12.829], [4.964, 3.559, 11.438], [5.869, 0.659, 11.763], [7.08, 1.656, 11.354], [9.27, 0.59, 10.326], [7.493, 2.953, 6.224], [2.426, 4.299, 11.829], [7.15, 6.842, 10.392], [3.111, 7.567, 11.375], [3.764, 8.759, 18.878], [9.209, 6.753, 8.59], [0.376, 6.528, 6.772], [5.028, 0.92, 8.841], [4.745, 5.82, 12.622], [9.854, 1.72, 9.255], [5.696, 10.062, 8.341], [9.309, 6.097, 7.142], [1.32, 4.409, 7.753], [1.339, 4.914, 12.9], [7.306, 10.165, 22.802], [7.319, 8.704, 18.994], [2.052, 2.43, 24.568], [5.556, 3.801, 23.092], [9.02, 10.083, 17.102], [9.034, 0.981, 20.754], [3.808, 6.385, 24.195], [2.072, 8.746, 20.95], [2.055, 3.8, 23.095], [3.461, 2.535, 17.217], [9.055, 9.051, 23.095], [5.554, 1.049, 20.826], [5.558, 5.239, 24.619], [7.309, 2.115, 20.437], [0.354, 7.472, 20.42], [7.304, 7.639, 22.611], [0.308, 6.386, 24.195], [0.303, 7.638, 22.611], [9.055, 7.681, 24.568], [5.519, 8.748, 20.957], [0.113, 0.685, 16.662], [5.557, 10.49, 24.618], [3.851, 7.41, 20.531], [7.528, 3.474, 18.686], [5.699, 3.562, 20.795], [8.964, 3.53, 20.986], [2.052, 7.68, 24.57], [0.273, 8.76, 18.904], [2.055, 9.05, 23.096], [7.307, 6.386, 24.194], [3.8, 7.638, 22.612], [0.082, 0.835, 18.77], [0.306, 1.137, 24.193], [0.305, 10.164, 22.805], [0.264, 2.077, 20.513], [3.935, 1.969, 15.369], [2.081, 1.071, 20.569], [9.091, 6.284, 20.798], [0.302, 2.388, 22.609], [5.514, 6.214, 20.704], [1.911, 3.559, 20.943], [9.029, 4.826, 19.434], [7.289, 7.379, 20.486], [9.055, 10.489, 24.618], [3.799, 2.388, 22.609], [5.624, 4.787, 19.104], [0.307, 4.915, 22.805], [2.056, 10.488, 24.619], [2.16, 6.28, 20.302], [5.553, 2.431, 24.564], [7.313, 0.8, 18.887], [3.85, 2.17, 20.525], [2.058, 5.238, 24.62], [3.806, 1.137, 24.193], [9.053, 2.431, 24.564], [3.806, 4.914, 22.805], [5.553, 7.681, 24.566], [9.056, 3.802, 23.093], [7.357, 5.942, 18.918], [7.306, 1.138, 24.191], [3.805, 10.164, 22.805], [2.038, 0.944, 17.138], [3.719, 3.703, 19.185], [5.555, 9.052, 23.094], [1.796, 4.615, 19.123], [7.301, 2.39, 22.608], [5.298, 3.819, 17.211], [8.953, 10.013, 19.206], [9.057, 5.24, 24.618], [9.08, 8.772, 20.93], [7.306, 4.917, 22.803], [0.107, 3.464, 19.045], [5.802, 7.504, 11.797], [0.141, 5.968, 18.753], [5.151, 8.362, 16.681], [6.576, 1.698, 15.372], [7.148, 3.48, 16.418], [2.032, 10.149, 19.033], [0.332, 6.766, 16.216], [9.992, 2.049, 15.318], [4.054, 1.129, 18.707], [3.716, 7.347, 14.413], [2.628, 7.48, 16.793], [5.464, 3.622, 14.045], [2.428, 9.953, 11.133], [2.116, 3.977, 17.237], [7.098, 9.495, 15.543], [5.608, 10.098, 19.261], [9.084, 6.796, 13.555], [7.171, 4.996, 12.722]]}, "structure_after_r2SCAN": {"cell_angstrom": [10.5, 10.5, 30.0], "elements": "Si O O Si Si O O O O Si O O O Si O Si O Si O O O O Si O Si Si Si Si O O Si O O O Si Si Si Si O O O O Si O O O Si O O O O O O O O Si O O O O O O O O O Si O Si O Si O Si O O O Hf O O Hf O Hf Hf Hf O O Hf Hf O Hf O O O Hf O Hf O O O O O Hf Hf O O Hf O Hf O O O O O O Hf Hf O O Hf O O O O O Hf O Hf O O O Hf O Hf O O O Hf Hf O O Hf O O O O Yb O O O Yb Yb Ba O O Ba O O Ba O Ba Yb O O", "tags": "011110101110101011011100011100110011010010000101001111111101111000100001212211212121211222211211112122212211112111122122121122222212211212112121111111111111111111", "positions_angstrom": [[6.169, 8.598, 8.762], [0.401, 8.359, 12.994], [9.338, 2.887, 10.303], [3.402, 6.905, 9.952], [4.946, 2.03, 14.416], [3.147, 6.063, 7.002], [0.408, 5.78, 11.85], [7.966, 6.501, 6.259], [4.743, 8.021, 9.647], [7.631, 5.886, 13.882], [0.545, 3.251, 13.024], [3.481, 0.656, 8.422], [7.73, 5.106, 15.302], [1.668, 5.991, 7.692], [3.977, 5.381, 9.809], [1.436, 3.488, 6.393], [3.886, 6.323, 18.384], [3.594, 7.636, 17.429], [7.749, 8.847, 8.953], [1.639, 5.406, 14.1], [4.852, 0.869, 10.454], [9.426, 7.787, 11.002], [9.06, 3.06, 6.739], [9.16, 4.525, 7.383], [2.323, 1.757, 8.61], [8.609, 1.697, 11.256], [3.606, 4.015, 10.625], [10.101, 7.106, 12.322], [2.502, 4.258, 5.38], [5.231, 5.897, 5.602], [8.416, 7.534, 9.757], [6.073, 9.605, 11.966], [0.892, 1.212, 9.131], [1.892, 6.64, 9.172], [5.612, 4.378, 12.568], [10.427, 1.9, 13.616], [6.396, 6.218, 6.746], [1.081, 9.527, 13.976], [6.425, 4.864, 7.683], [9.197, 1.808, 7.772], [6.651, 7.191, 13.795], [5.918, 7.503, 7.602], [6.14, 3.351, 7.106], [2.119, 2.193, 7.057], [5.834, 2.175, 8.176], [2.989, 2.876, 9.595], [3.899, 4.96, 6.03], [2.643, 9.308, 13.793], [10.445, 3.09, 5.799], [4.702, 3.563, 6.357], [0.318, 9.484, 15.382], [4.887, 1.134, 13.04], [0.824, 0.548, 13.285], [9.074, 1.633, 12.768], [5.016, 3.51, 11.294], [5.798, 0.664, 11.776], [7.022, 1.648, 11.403], [9.174, 0.545, 10.212], [7.493, 2.953, 6.224], [2.486, 4.232, 11.742], [7.078, 6.875, 10.346], [3.165, 7.534, 11.402], [3.386, 8.74, 18.677], [9.209, 6.753, 8.59], [0.376, 6.528, 6.772], [5.028, 0.92, 8.841], [4.792, 5.733, 12.492], [9.854, 1.72, 9.255], [5.696, 10.062, 8.341], [9.309, 6.097, 7.142], [1.32, 4.409, 7.753], [1.28, 4.688, 12.738], [6.91, 10.158, 22.603], [6.944, 8.718, 18.801], [1.656, 2.423, 24.368], [5.16, 3.794, 22.893], [8.648, 10.132, 16.95], [8.655, 0.998, 20.563], [3.412, 6.378, 23.996], [1.694, 8.759, 20.761], [1.66, 3.793, 22.895], [3.07, 2.575, 17.074], [8.659, 9.044, 22.896], [5.184, 1.047, 20.666], [5.163, 5.233, 24.419], [6.932, 2.115, 20.274], [-0.044, 7.481, 20.243], [6.909, 7.632, 22.411], [-0.088, 6.38, 23.996], [-0.093, 7.632, 22.411], [8.66, 7.674, 24.369], [5.123, 8.741, 20.764], [-0.164, 0.58, 16.536], [5.162, 10.483, 24.418], [3.464, 7.406, 20.369], [7.15, 3.48, 18.542], [5.303, 3.556, 20.616], [8.576, 3.538, 20.8], [1.657, 7.673, 24.371], [-0.105, 8.795, 18.762], [1.659, 9.044, 22.897], [6.912, 6.379, 23.995], [3.405, 7.632, 22.412], [-0.267, 0.834, 18.618], [-0.09, 1.13, 23.993], [-0.09, 10.157, 22.605], [-0.117, 2.095, 20.326], [3.561, 2.064, 15.195], [1.708, 1.11, 20.392], [8.691, 6.304, 20.615], [-0.094, 2.381, 22.409], [5.117, 6.213, 20.538], [1.513, 3.576, 20.764], [8.647, 4.848, 19.279], [6.894, 7.393, 20.302], [8.66, 10.482, 24.419], [3.404, 2.381, 22.41], [5.222, 4.795, 18.968], [-0.088, 4.908, 22.606], [1.661, 10.482, 24.42], [1.765, 6.297, 20.169], [5.157, 2.424, 24.364], [6.93, 0.817, 18.718], [3.491, 2.159, 20.35], [1.663, 5.231, 24.42], [3.41, 1.13, 23.994], [8.657, 2.424, 24.365], [3.41, 4.908, 22.606], [5.158, 7.674, 24.367], [8.66, 3.795, 22.893], [6.942, 5.94, 18.782], [6.911, 1.131, 23.992], [3.409, 10.157, 22.606], [1.722, 0.982, 17.014], [3.326, 3.684, 19.014], [5.16, 9.045, 22.895], [1.427, 4.642, 19.0], [6.906, 2.384, 22.408], [4.929, 3.849, 17.046], [8.578, 10.037, 19.041], [8.661, 5.233, 24.419], [8.674, 8.78, 20.74], [6.911, 4.91, 22.603], [-0.269, 3.494, 18.87], [5.742, 7.497, 11.791], [-0.228, 5.983, 18.633], [4.815, 8.154, 16.532], [6.191, 1.584, 15.364], [6.796, 3.403, 16.364], [1.662, 10.138, 18.928], [0.113, 6.325, 16.01], [9.983, 1.959, 15.162], [3.713, 1.145, 18.542], [3.583, 6.97, 14.382], [2.255, 7.395, 16.606], [5.348, 3.556, 13.95], [2.626, 10.015, 11.37], [1.748, 4.05, 17.083], [6.762, 9.367, 15.549], [5.226, 10.114, 19.096], [9.109, 6.538, 13.504], [7.198, 4.811, 12.676]]}, "run_times": ["melt and quench of 2 cells with the learned potential PET-MAD, 64 runs (162 atoms): 2,030 to 5,521 s each on 4 vCPUs (AMD EPYC, Intel Xeon).", "r²SCAN relaxation in VASP, 128 runs (162 atoms): 865 to 6,816 s each on 16 vCPUs (AMD EPYC, Intel Xeon).", "HSE06 single point in VASP, 4 runs (162 atoms): 1,138 to 2,024 s each on 16 vCPUs (AMD EPYC, Intel Xeon)."]}